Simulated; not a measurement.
{"formula": "Sr2PtCu", "space_group": "P2_1/m", "property": "Bader charges", "method": {"name": "r²SCAN, with Bader's analysis of the density", "program": "our DFT code", "known_error": "In our tests on over 100 crystals, our DFT code's and VASP's mean charges of an element differed by 0.01 e in the median, and by about 0.3 e at most, in perchlorates, where our DFT code's match a calculation with all the electrons."}, "notes": ["A Bader charge is not an oxidation state: in a salt it's usually smaller, and in an alloy it also counts how the atoms share the space.", "Our own script averages the atoms' charges, and gives any maximum of the density on a bond between two like atoms of a non-metal or metalloid to those atoms.", "Electrons between the atoms, as in an electride, count as an atom's unless the density has a maximum there.", "The values leave out spin–orbit coupling."], "values": {"mean_charges_e": {"Sr": 1.3, "Pt": -1.78, "Cu": -0.81}, "mean_basin_volumes_Å3": {"Sr": 21.5, "Pt": 37.5, "Cu": 28.0}}, "structure": {"cell": {"a": 6.067, "b": 4.401, "c": 8.629, "beta": 109.81}, "sites": [["Sr", "2e", 0.2009, 0.25, 0.4252], ["Sr", "2e", 0.7188, 0.25, 0.934], ["Pt", "2e", 0.1619, 0.25, 0.7799], ["Cu", "2e", 0.6603, 0.25, 0.2795]], "relaxed_in": "r²SCAN", "starting_structure": "a calculated one from the Open Quantum Materials Database"}, "ground_state": {"method": "r²SCAN", "program": "our DFT code", "energy_above_hull_meV_per_atom": 2, "magnetic_order": "none"}, "run_times": {"this_property": ["Our DFT code, r²SCAN single point with Bader charges (8 atoms, 420 k-points): 11 s on 16 vCPUs (AMD EPYC)."]}}